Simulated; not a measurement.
{"formula": "Cs4Mg2PbSn", "space_group": "Amm2", "property": "electric field gradients and quadrupole couplings", "method": {"name": "r²SCAN", "program": "dft", "known_error": "In our tests on 74 crystals, 83 quadrupole couplings of various elements lay typically 10% from the measured ones, and within 25% four times in five, though small ones can be far off."}, "notes": ["The gradients are for atoms at rest. Vzz is the tensor's principal value of largest size. A coupling is the size of eQVzz/h, for the isotope's tabulated quadrupole moment Q (Stone, IAEA, INDC(NDS)-0833, 2021). A site's number counts its element's sites in the structure's order.", "Spin–orbit coupling is left out, which can move the gradients at and beside Pb and Sn. In our tests it moved some heavy elements' by next to nothing, and Bi's in Bi₂Se₃ by over half.", "We haven't compared a gradient at Pb with measurement, so the known error doesn't cover it.", "The remaining notes are on the crystal's structure and ground state.", "Without spin–orbit coupling, the gap in r²SCAN of a compound of Pb, Bi or Po can be far wider than the real one, as it is in PbTe and Bi₂Te₃."], "structure": {"cell": {"a": 6.953, "b": 12.219, "c": 9.142}, "sites": [["Cs", "4d", 0, 0.1669, 0], ["Cs", "4e", 0.5, 0.1688, 0.2738], ["Mg", "4c", 0.2513, 0, 0.6402], ["Pb", "2a", 0, 0, 0.3969], ["Sn", "2b", 0.5, 0, 0.8794]], "relaxed_in": "r²SCAN", "starting_structure": "a calculated one from the Open Quantum Materials Database"}, "values": {"sites": {"Cs1": {"Vzz_1e21_V_per_m2": -4.29, "asymmetry": 0.36, "isotope": "133Cs", "quadrupole_coupling_size_MHz": 0.356, "highest_NQR_line_MHz": 0.075}, "Cs2": {"Vzz_1e21_V_per_m2": -4.86, "asymmetry": 0.03, "isotope": "133Cs", "quadrupole_coupling_size_MHz": 0.403, "highest_NQR_line_MHz": 0.086}, "Mg": {"Vzz_1e21_V_per_m2": -3.87, "asymmetry": 0.16, "Vzz_axis": "along its bonds to Pb and Sn", "isotope": "25Mg", "quadrupole_coupling_size_MHz": 18.6, "highest_NQR_line_MHz": 5.55}, "Pb": {"Vzz_1e21_V_per_m2": 10.8, "asymmetry": 0.44}, "Sn": {"Vzz_1e21_V_per_m2": 3.55, "asymmetry": 0.67}}}, "ground_state": {"method": "r²SCAN", "program": "dft", "energy_above_hull_meV_per_atom": 0, "magnetic_order": "none"}, "run_times": {"this_property": ["r²SCAN single point with electric field gradients (8 atoms, 96 k-points): 11 s on 4 vCPUs (AMD EPYC)."]}}